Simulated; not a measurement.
{"material": "amorphous Al₂O₃", "defect": "interstitial H", "method": "These results are calculated by density functional theory, in the hybrid HSE06 unless a key names another functional. The film is modelled by 6 periodic cells, with no surface, which were chosen from 8 for a low energy and a wide gap. First the learned potential PET-MAD-S 1.6 quenched them from the melt at about 60 K/ps, with springs to keep hot anions from pairing. r²SCAN then aged each by keeping whichever of over 100 local disturbances lowered it, and r²SCAN+rVV10 relaxed it to zero stress. Plain r²SCAN then relaxed its atoms once more. Each site is a random hollow of a cell. The film only relaxes about the defect, and isn't melted or annealed with it, so an impurity that was there during growth may be bonded otherwise. The search can move the defect by a bond or more, and to another place at each charge. Our plane-wave PAW DFT code relaxed each charge at fixed volume and spin, first in r²SCAN (500 eV) from distorted starts and from the neighbouring charges' structures, and then in HSE06 (450 eV) from the best of those, at the k-point (¼, ¼, ¼), with Γ too for the band edges. Spin–orbit coupling and zero-point motion are left out. Charged cells have Kumagai and Oba's correction, and vertical levels that of Gake et al., both in our own code, with the film's dielectric constants from perturbation theory in r²SCAN, at Γ in one to three of its cells.", "known_error": "In our tests, mostly on vacancies, H and main-group guests in oxides and nitrides, a site's thermodynamic level in HSE06 moved by 0.05 eV in VASP at the same structures (root mean square), by 0.2 in a cell four times as large, and by 0.2 with 60% more starts, which moved a mean of six sites by 0.1. Most hardly moved, and a few by 1 eV or more. Those starts moved HSE06's vertical levels by 0.4 eV, and formation energies in both HSE06 and r²SCAN by 0.2, apart from two sites in Si₃N₄. Where we compared them, HSE06's gaps of such cells lay from about 1.5 eV under measured ones (SiO₂ and AlN) to about 1 over (Nb₂O₅), so whether a level near an edge is in a real film's gap isn't settled.", "check_against_measurements": "In HSE06, eleven vertical levels in amorphous oxides were 0.9 eV from measured absorption, photoemission and detrapping energies (root mean square), which misses our bar of 0.6, though an absorption also has the attraction that these leave out. The error in a change was 1.2 eV, against 2.1 for predicting none. HSE06's thermodynamic levels in two silicate glasses failed against redox potentials in melts: under 80% of pairs were in order, and changes were worse than predicting none. A melt compensates each charge and these cells don't, and the errors follow the defect's charge, by about 1 eV for each unit.", "definitions": "A level is the Fermi level at which two relaxed charges are equal in energy, whatever barrier lies between them. A vertical level keeps the atoms of its first charge, and has no attraction between electron and hole. Each method's edges are its own highest filled and lowest empty levels of the same cell with nothing added. They can be tail states, and they and the film's own traps can lie on the miscoordinated atoms that a fast quench leaves. U is the level at which a charge gains an electron less that at which it loses one. It is given only at sites where every carrier is on or beside the defect, so its mean needn't be the difference of the mean levels. A carrier counts as spread if under about half of it lies in a sphere of 15 atoms' volume. So small a cell can't hold a shallow, hydrogen-like state. A state with no unpaired electron is spin-restricted. Each method has its own state of each charge, which is the lowest that it found, except that one with a spread carrier has to be 0.7 eV lower to count, and one with a carrier trapped elsewhere 0.5 eV. Charges that weren't tried can be lower, as the film itself can trap further carriers. A bond is any contact within 0.45 Å of the covalent radii's sum that no third atom bridges at over 80°. Formation energies have the Fermi level at the method's own valence edge, and exchange atoms with H₂ molecules. They leave out what the glass itself gained, where undoing the defect shows a gain. An atom's spin or share is that in its Voronoi cell.", "charges_tried": ["+1", "0", "−1"], "site": "12 of 12", "place_angstrom": [9.55, 10.5, 5.17], "the_host_cells_atoms_by_number_of_bonds_in_r2scan": {"Al": {"4": 23, "5": 18, "6": 3}, "O": {"2": 2, "3": 60, "4": 4}}, "structure_before_relaxing_made_from_the_r2scan_host": {"lattice_angstrom": [[10.379, -0.126, -0.168], [-0.122, 10.994, 0.298], [-0.164, 0.294, 10.325]], "positions_angstrom": {"Al1": [9.37, 5.5, 9.98], "Al2": [4.65, 4.14, 8.92], "Al3": [6.24, 9.67, 0.53], "Al4": [5.31, 1.0, 8.33], "Al5": [2.15, 4.43, 6.67], "Al6": [9.16, 10.41, 7.39], "Al7": [10.15, 7.38, 1.06], "Al8": [6.72, 7.25, 6.27], "Al9": [5.57, 5.66, 3.26], "Al10": [0.75, 8.6, 6.04], "Al11": [1.83, 10.7, 7.97], "Al12": [3.55, 9.36, 9.43], "Al13": [1.16, 7.33, 8.89], "Al14": [2.05, 1.73, 5.33], "Al15": [7.47, 1.43, 6.8], "Al16": [10.28, 11.08, 3.56], "Al17": [8.65, 8.2, 3.78], "Al18": [3.04, 5.98, 4.01], "Al19": [3.95, 3.55, 1.84], "Al20": [4.0, 6.62, 7.93], "Al21": [2.92, 0.42, 2.65], "Al22": [7.67, 2.97, 0.29], "Al23": [0.22, 1.63, 0.87], "Al24": [8.01, 4.48, 5.14], "Al25": [8.55, 0.62, 9.44], "Al26": [1.61, 8.7, 3.57], "Al27": [1.1, 4.72, 2.21], "Al28": [7.91, 8.29, 9.04], "Al29": [9.87, 2.8, 3.22], "Al30": [7.86, 5.78, 2.03], "Al31": [0.35, 6.05, 4.68], "Al32": [4.38, 8.55, 2.34], "Al33": [7.7, 0.39, 2.15], "Al34": [0.78, 10.07, 10.88], "Al35": [10.03, 5.36, 7.37], "Al36": [4.69, 3.72, 5.64], "Al37": [6.99, 10.04, 4.84], "Al38": [2.98, 2.4, 10.17], "Al39": [3.97, 9.02, 6.15], "Al40": [5.11, 0.81, 4.88], "Al41": [5.52, 6.89, 0.17], "Al42": [7.06, 4.31, 7.69], "Al43": [6.58, 2.65, 3.2], "Al44": [0.52, 2.28, 8.1], "O45": [4.55, 5.19, 4.71], "O46": [7.18, 8.22, 4.81], "O47": [6.41, 8.48, 9.95], "O48": [0.77, 9.97, 4.61], "O49": [6.97, 5.53, 6.29], "O50": [1.69, 1.3, 7.05], "O51": [0.57, 3.09, 1.83], "O52": [8.92, 2.34, 10.09], "O53": [8.6, 4.95, 8.4], "O54": [5.81, 9.51, 2.21], "O55": [10.44, 4.52, 3.46], "O56": [5.61, 1.06, 6.58], "O57": [8.2, 3.13, 3.87], "O58": [7.76, 3.13, 6.46], "O59": [5.17, 9.98, 5.28], "O60": [2.89, 7.78, 8.69], "O61": [2.81, 4.63, 2.67], "O62": [3.76, 3.77, 0.11], "O63": [8.71, 7.18, 10.12], "O64": [7.9, 10.87, 6.22], "O65": [0.64, 3.85, 7.33], "O66": [8.39, 4.48, 0.94], "O67": [7.63, 10.67, 0.83], "O68": [3.2, 5.08, 7.87], "O69": [5.5, 3.97, 2.48], "O70": [1.29, 2.3, 9.73], "O71": [0.74, 8.18, -0.24], "O72": [4.92, 7.58, 6.72], "O73": [1.93, 5.6, 5.42], "O74": [5.42, 2.56, 4.56], "O75": [4.33, 7.06, 3.25], "O76": [9.32, 1.2, 2.35], "O77": [6.41, 3.8, 9.38], "O78": [3.05, 9.62, 2.83], "O79": [6.94, 1.99, 1.59], "O80": [3.31, 0.85, 4.36], "O81": [7.06, 1.18, 8.53], "O82": [4.19, 8.06, 0.6], "O83": [9.46, 1.14, 7.66], "O84": [2.98, 3.16, 5.77], "O85": [8.5, 10.0, 3.59], "O86": [2.47, 8.45, 5.41], "O87": [6.21, 6.28, 1.62], "O88": [0.34, 5.85, 1.19], "O89": [2.14, 10.47, 9.74], "O90": [10.05, 7.63, 4.68], "O91": [1.61, 6.89, 3.4], "O92": [10.93, 8.78, 1.91], "O93": [3.58, 1.74, 1.61], "O94": [5.32, 3.91, 7.24], "O95": [10.02, 11.2, 10.48], "O96": [4.12, 2.17, 8.88], "O97": [3.39, 10.0, 7.56], "O98": [0.5, 5.73, 9.14], "O99": [4.87, 10.58, 9.69], "O100": [1.16, 11.48, 2.37], "O101": [6.63, 0.63, 3.67], "O102": [5.1, 6.08, 9.18], "O103": [7.79, 7.94, 7.4], "O104": [0.53, 7.24, 7.24], "O105": [0.4, 9.88, 7.29], "O106": [7.31, 5.49, 3.72], "O107": [0.53, 1.77, 4.43], "O108": [8.49, 9.93, 8.92], "O109": [8.81, 7.24, 2.33], "O110": [9.52, 5.26, 5.68], "H111": [9.55, 10.5, 5.17]}}, "gap_in_hse06_ev": 5.28, "gap_in_r2scan_ev": 4.16, "levels": [{"charges": "+1/0", "above_valence_edge_in_hse06_ev": 4.85, "below_conduction_edge_in_hse06_ev": 0.42, "above_valence_edge_in_r2scan_ev": 3.86}, {"charges": "0/−1", "above_valence_edge_in_hse06_ev": 2.32, "below_conduction_edge_in_hse06_ev": 2.96, "above_valence_edge_in_r2scan_ev": 1.39}, {"charges": "+1/−1", "above_valence_edge_in_hse06_ev": 3.59, "below_conduction_edge_in_hse06_ev": 1.69, "above_valence_edge_in_r2scan_ev": 2.62}], "vertical_levels": [{"from_charge": "0", "to_charge": "+1", "above_valence_edge_in_hse06_ev": 2.61, "below_conduction_edge_in_hse06_ev": 2.67}, {"from_charge": "−1", "to_charge": "0", "above_valence_edge_in_hse06_ev": -0.04, "below_conduction_edge_in_hse06_ev": 5.32, "notes_on_hse06": ["Here it lies within the valence band."]}], "u_by_charge_in_hse06_ev": {"0": -2.54}, "states_in_hse06": [{"charge": "+1", "unpaired_electrons": 0, "carriers": "on or beside the defect", "lowest_of_the_charges_tried_at_fermi_levels": "below 3.59 eV", "formation_energy_in_hse06_ev": -3.07, "formation_energy_in_r2scan_ev": -2.1, "correction_included_in_hse06_ev": 0.26, "bonds_of_the_added_H": "O at 0.99 Å", "unpaired_electrons_tried_in_either_method": [0], "starts": {"HSE06": 1, "r²SCAN": 24}, "largest_force_ev_per_angstrom": 0.024, "relaxed_positions_of_atoms_that_moved_over_0.15_angstrom": {"Al10": [0.82, 8.79, 5.88], "Al35": [9.88, 4.88, 7.42], "Al44": [0.63, 2.17, 8.15], "O53": [8.53, 4.74, 8.51], "O65": [0.69, 3.71, 7.32], "O98": [0.37, 5.77, 8.93], "O103": [8.0, 7.79, 7.41], "O104": [0.46, 7.58, 7.23], "O105": [0.43, 10.04, 7.13], "H111": [9.85, 7.48, 7.11]}}, {"charge": "0", "unpaired_electrons": 1, "carriers": "on or beside the defect", "formation_energy_in_hse06_ev": 1.78, "formation_energy_in_r2scan_ev": 1.75, "bonds_of_the_added_H": "O at 1.01 Å", "atoms_with_most_spin": [{"atom": "H111", "spin": 0.28}, {"atom": "Al6", "spin": 0.21, "from_the_added_atom_angstrom": 2.3, "bonds": "O at 1.78, O at 1.82, O at 1.83, O at 1.85 Å"}, {"atom": "Al10", "spin": 0.1, "from_the_added_atom_angstrom": 2.8, "bonds": "O at 1.82, O at 1.84, O at 1.85, O at 1.89, O at 1.97 Å"}], "unpaired_electrons_tried_in_either_method": [1], "starts": {"HSE06": 1, "r²SCAN": 29}, "largest_force_ev_per_angstrom": 0.042, "relaxed_positions_of_atoms_that_moved_over_0.15_angstrom": {"Al6": [9.22, 10.41, 7.25], "Al8": [6.55, 7.19, 6.18], "Al10": [0.63, 8.72, 6.1], "Al11": [1.93, 10.81, 8.07], "O103": [7.65, 7.82, 7.44], "O105": [0.57, 9.95, 7.43], "H111": [8.4, 8.27, 6.92]}}, {"charge": "−1", "unpaired_electrons": 0, "lowest_of_the_charges_tried_at_fermi_levels": "above 3.59 eV", "formation_energy_in_hse06_ev": 4.1, "formation_energy_in_r2scan_ev": 3.14, "correction_included_in_hse06_ev": 0.22, "bonds_of_the_added_H": "Al at 1.67, Al at 1.76 Å", "unpaired_electrons_tried_in_either_method": [0], "starts": {"HSE06": 1, "r²SCAN": 19}, "largest_force_ev_per_angstrom": 0.015, "relaxed_positions_of_atoms_that_moved_over_0.15_angstrom": {"Al6": [9.2, 10.33, 7.25], "Al10": [0.54, 8.76, 6.12], "Al11": [1.94, 10.82, 8.1], "Al26": [1.52, 8.65, 3.71], "O89": [2.21, 10.54, 9.87], "O90": [10.2, 7.65, 4.53], "O103": [7.48, 7.75, 7.55], "O104": [0.4, 7.31, 7.25], "O105": [0.59, 9.94, 7.52], "H111": [9.23, 9.1, 6.11]}}]}